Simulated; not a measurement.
{"material": "Lu on InAlAs₂(001)", "family": "semiconductors under one contact", "design": {"semiconductor": "InAlAs2", "face": "(001)", "contact": "Lu"}, "name": "Lu on InAlAs₂(001)", "semiconductor": "InAlAs2", "semiconductor_face": "(001)", "contact": "Lu", "contact_structure": "hcp", "contact_space_group": "P6_3/mmc", "spin": "none, so any magnetic order is left out", "terminating_element": null, "segregated_element": null, "method": "Periodic cells of alternating semiconductor and contact, each with two interfaces and its own orientation of the contact, which takes the strain. The learned potential PET-MAD chose each cell's endings and arrangement. Our DFT code then relaxed all but the semiconductor's middle in r²SCAN (PAW, 480 eV). A barrier joins r²SCAN's Fermi level to the bulk's HSE06 band edges through the electrostatic potential in that middle, with spin–orbit coupling in the valence edge. It and the interface energy are means of the cell's two interfaces. The interface energy is against the bulk semiconductor and the strained contact, whose strain energy is the learned potential's, at the chemical potentials given, which are in the middle of any range that is left free, and against the pure element for any added atoms. That with no reservoir has each cell at the potentials that favour it least, of those that the two crystals allow with the difference between the two mixed elements held as given. A relaxation has settled once its forces are under 0.12 eV/Å and the next step promises under 0.03 eV, or once they are under 0.35 eV/Å and two steps have gained under 0.03 eV.", "check_against_measurements": {"summary": "The calculated electron barriers were compared with 84 published values, for cleanly laid metals and a few silicides on 16 semiconductors, and their difference between two semiconductors under one contact was 0.42 eV off (root mean square), or 0.38 eV without two partly finished cases. Diamond, SiC, GaN and ZnO were then set aside, as their barriers had been 0.6 to 1.2 eV off in separate checks of changing the contact, and on the other eleven it was 0.30 eV off, against 0.58 eV for predicting none, with barriers that were 0.16 eV too low on average, and nearly 0.4 eV on ZnS, ZnTe and CdTe. The difference between two contacts on one III–V crystal was worse than predicting none, and so was that between two nitrides or other such compounds on Si or Ge. On Ge, counting a later comparison, six of the seven contacts that were calculated under 0.35 eV measure 0.49 to 0.60. The ordered alloys, InAs, GaSb, AlSb, AlP, BP, BAs, BeTe, CdSe, the polar faces of CdS, compound contacts on any of these but Si and Ge, hole barriers, interface energies and the effect of changing the face are unchecked.", "properties": {"electron barrier": {"bar": "missed, with an error in a change of 0.42 eV, against a bar of 0.40 and 1.50 for predicting no change, once two partly finished cases are counted", "least_change_taken_as_resolved": "0.45 eV"}}, "failed": {"a barrier's change between two contacts on one III–V crystal": "an error in a change of 0.22 eV, against a bar of 0.40 and 0.17 for predicting no change", "a barrier's change between two nitrides or other such compounds on Si or Ge": "an error in a change of 0.36 eV, against a bar of 0.40 and 0.26 for predicting no change"}}, "known_limit": "Where our DFT code holds a lanthanide's 4f shell in the core, it uses pslibrary's PAW files with an added f projector. That projector was set by agreement with VASP, so a repeat in VASP isn't wholly independent.", "notes": ["arsenic's chemical potential is against its layers as r²SCAN relaxed them, which lie much further apart than in grey arsenic", "the 4f electrons of Lu are held in the core, as for a trivalent atom", "every interface is clean and at 0 K; the search lets the outer 3 to 4 Å of each crystal mix, which for a reactive metal can take up most or all of the contact, as that may be only 11 Å thick", "the search is short and can miss the lowest arrangement, and the barriers have no image lowering or band bending", "the k-mesh is shifted to leave out the zone's centre, so states at a band's very edge aren't sampled; a negative barrier means that the Fermi level lies in the band, and its size is rough", "VASP supplied the band edges' small steps from the k-mesh to the true extrema, and the spin–orbit shift", "the two mixed elements' chemical potentials differ as the energies of formation of InAs and AlAs do, or as nearly as the contact allows", "InAlAs₂ is an ordered crystal, which stands for the alloy with equal parts"], "caution": "Some of these results are doubtful; see the notes after them.", "electron_barrier_eV": -0.01, "hole_barrier_eV": 1.37, "hse06_band_gap_eV": 1.36, "interface_energy_J_per_m2": -2.62, "interface_energy_with_no_reservoir_J_per_m2": -2.33, "values_are": "means over the cells", "cells_without_a_result": 0, "barrier_standard_error_eV": 0.18, "barrier_standard_error_is": "from the difference between a cell's two interfaces", "chemical_potentials_against_the_elements_eV": {"In": -0.37, "Al": -0.85, "As": -0.37, "Lu": 0.0}, "cells": [{"contact_face": "(0001)", "contact_strains_percent": [0.2, -3.5], "area_angstrom2": 51.8, "formula": "Al12As29In12Lu31", "electron_barrier_eV": -0.01, "hole_barrier_eV": 1.37, "interface_energy_J_per_m2": -2.62, "rough_electron_barriers_at_the_semiconductors_upper_and_lower_faces_from_the_field_in_its_middle_eV": [0.17, -0.19], "k_mesh": [6, 4, 1], "largest_force_eV_per_angstrom": 0.104, "relaxation_settled": true, "thickest_mixed_layer_angstrom": 5.0, "contact_atoms": 31, "contact_atoms_over_3.6_angstrom_from_the_semiconductors": 10, "structure_from_the_learned_potential": {"lattice_angstrom": [[4.156, 4.156, 0.0], [-8.311, 4.156, 0.0], [0.654, 0.34, 41.337]], "species": ["Lu", "Lu", "Lu", "Lu", "Lu", "As", "As", "As", "Lu", "Lu", "Lu", "In", "In", "As", "Lu", "In", "Lu", "Lu", "As", "As", "As", "Al", "Al", "Al", "As", "As", "As", "In", "In", "In", "As", "As", "As", "Al", "Al", "Al", "As", "As", "As", "In", "In", "In", "As", "As", "As", "Al", "Al", "Al", "As", "As", "As", "In", "In", "In", "As", "As", "As", "Al", "Al", "Lu", "Lu", "Lu", "As", "Lu", "Lu", "Al", "As", "As", "As", "Lu", "Lu", "Lu", "Lu", "Lu", "Lu", "Lu", "Lu", "Lu", "Lu", "Lu", "Lu", "Lu", "Lu", "Lu"], "cartesian_positions_angstrom": [[-3.907, 3.707, -16.523], [2.729, 5.427, -16.773], [-6.244, 6.146, -16.596], [-0.417, 4.386, -16.565], [-3.001, 6.994, -16.668], [0.129, 2.051, -14.578], [-4.212, 5.812, -14.479], [0.004, 5.979, -14.206], [-2.084, 3.768, -13.608], [2.357, 4.032, -13.71], [-6.152, 3.959, -13.445], [0.576, 2.547, -11.808], [-3.758, 5.354, -11.45], [-4.108, 8.213, -11.625], [-0.335, 5.704, -11.455], [-1.971, 3.021, -10.489], [-6.343, 4.188, -9.663], [2.271, 4.014, -9.641], [-4.217, 2.134, -8.755], [-4.167, 6.234, -8.677], [0.072, 2.063, -8.68], [-4.052, 4.177, -7.288], [0.006, -0.022, -7.137], [-0.076, 4.179, -7.308], [-6.166, 4.148, -5.939], [2.019, 4.168, -5.945], [-2.059, 4.154, -5.897], [-2.078, 6.233, -4.298], [-6.233, 6.233, -4.298], [-2.078, 2.078, -4.298], [-4.156, 2.078, -2.695], [-4.156, 6.233, -2.695], [0.0, 2.078, -2.695], [-4.156, 4.156, -1.348], [0.0, 0.0, -1.348], [0.0, 4.156, -1.348], [-6.233, 4.156, 0.0], [2.078, 4.156, 0.0], [-2.078, 4.156, 0.0], [-2.078, 6.233, 1.603], [-6.233, 6.233, 1.603], [-2.078, 2.078, 1.603], [-4.156, 2.078, 3.206], [-4.156, 6.233, 3.206], [0.0, 2.078, 3.206], [-4.156, 4.156, 4.554], [0.0, 0.0, 4.554], [0.0, 4.156, 4.554], [-6.243, 4.156, 5.933], [2.087, 4.15, 5.935], [-2.08, 4.157, 5.9], [-2.1, 6.217, 7.498], [-2.039, 2.098, 7.496], [-6.238, 6.229, 7.53], [-4.138, 6.062, 9.178], [-0.01, 2.16, 9.181], [0.003, 6.199, 9.204], [-0.104, 4.164, 10.656], [-4.038, 4.062, 10.673], [-6.146, 6.272, 11.262], [-2.238, 6.393, 11.334], [-1.929, 1.848, 11.342], [-8.198, 4.25, 11.844], [0.031, 4.064, 13.568], [-4.152, 4.096, 13.583], [-4.063, 7.708, 14.125], [-6.11, 6.213, 14.204], [-2.017, 6.011, 14.218], [-2.263, 2.063, 14.227], [2.09, 4.201, 16.352], [-4.54, 2.455, 16.504], [-3.864, 5.946, 16.531], [-7.098, 5.056, 16.546], [-1.437, 3.484, 16.528], [-2.323, 7.297, 19.253], [-3.216, 4.018, 19.246], [-0.734, 1.521, 19.216], [-5.689, 6.521, 19.246], [0.164, 4.808, 19.216], [-3.783, 5.896, 21.961], [-4.57, 2.553, 22.007], [2.021, 4.208, 21.959], [-7.125, 5.082, 21.956], [-1.32, 3.451, 21.956]]}, "structure_relaxed_in_r2scan": {"lattice_angstrom": [[4.156, 4.156, 0.0], [-8.311, 4.156, 0.0], [0.508, 0.357, 41.43]], "species": ["Lu", "Lu", "Lu", "Lu", "Lu", "As", "As", "As", "Lu", "Lu", "Lu", "In", "In", "As", "Lu", "In", "Lu", "Lu", "As", "As", "As", "Al", "Al", "Al", "As", "As", "As", "In", "In", "In", "As", "As", "As", "Al", "Al", "Al", "As", "As", "As", "In", "In", "In", "As", "As", "As", "Al", "Al", "Al", "As", "As", "As", "In", "In", "In", "As", "As", "As", "Al", "Al", "Lu", "Lu", "Lu", "As", "Lu", "Lu", "Al", "As", "As", "As", "Lu", "Lu", "Lu", "Lu", "Lu", "Lu", "Lu", "Lu", "Lu", "Lu", "Lu", "Lu", "Lu", "Lu", "Lu"], "cartesian_positions_angstrom": [[-3.845, 3.685, -16.54], [2.961, 5.383, -16.844], [-6.182, 6.134, -16.58], [-0.277, 4.442, -16.588], [-2.845, 6.895, -16.673], [0.098, 2.206, -14.548], [-4.203, 5.875, -14.483], [-0.001, 6.082, -14.202], [-2.073, 3.956, -13.725], [2.338, 4.212, -13.716], [-6.203, 3.997, -13.413], [0.958, 2.454, -11.805], [-3.732, 5.382, -11.48], [-4.227, 8.274, -11.605], [-0.309, 5.788, -11.415], [-1.76, 2.936, -10.763], [-6.383, 4.161, -9.722], [2.183, 4.115, -9.592], [-4.242, 2.082, -8.7], [-4.24, 6.25, -8.672], [0.01, 2.016, -8.649], [-4.09, 4.161, -7.297], [-0.015, -0.057, -7.106], [-0.151, 4.156, -7.289], [-6.188, 4.146, -5.911], [1.986, 4.16, -5.929], [-2.118, 4.15, -5.866], [-2.078, 6.233, -4.298], [-6.233, 6.233, -4.298], [-2.078, 2.078, -4.298], [-4.156, 2.078, -2.695], [-4.156, 6.233, -2.695], [0.0, 2.078, -2.695], [-4.156, 4.156, -1.348], [0.0, 0.0, -1.348], [0.0, 4.156, -1.348], [-6.233, 4.156, 0.0], [2.078, 4.156, 0.0], [-2.078, 4.156, 0.0], [-2.078, 6.233, 1.603], [-6.233, 6.233, 1.603], [-2.078, 2.078, 1.603], [-4.156, 2.078, 3.206], [-4.156, 6.233, 3.206], [0.0, 2.078, 3.206], [-4.156, 4.156, 4.554], [0.0, 0.0, 4.554], [0.0, 4.156, 4.554], [-6.243, 4.153, 5.917], [2.086, 4.151, 5.914], [-2.08, 4.161, 5.866], [-2.112, 6.206, 7.5], [-2.047, 2.107, 7.485], [-6.253, 6.23, 7.539], [-4.15, 6.063, 9.17], [-0.029, 2.114, 9.172], [0.003, 6.192, 9.175], [-0.084, 4.156, 10.62], [-4.019, 4.039, 10.653], [-6.086, 6.292, 11.326], [-2.229, 6.421, 11.334], [-1.938, 1.803, 11.353], [-8.153, 4.281, 11.866], [0.031, 4.028, 13.543], [-4.176, 4.066, 13.551], [-3.94, 7.837, 14.166], [-6.025, 6.213, 14.259], [-2.015, 5.951, 14.212], [-2.261, 2.072, 14.224], [2.123, 4.24, 16.324], [-4.574, 2.468, 16.464], [-3.868, 5.997, 16.514], [-7.091, 5.128, 16.622], [-1.444, 3.492, 16.517], [-2.373, 7.264, 19.282], [-3.278, 3.978, 19.274], [-0.794, 1.487, 19.279], [-5.726, 6.511, 19.302], [0.096, 4.764, 19.232], [-3.783, 5.933, 22.004], [-4.548, 2.608, 22.042], [2.011, 4.237, 22.018], [-7.084, 5.078, 21.974], [-1.293, 3.499, 21.998]]}}], "notes_on_the_results": {"notes": ["in cell 1 the two interfaces together are rich in the semiconductor's anions, as the search could choose among a face's endings and add atoms; a real contact with fewer to draw on could have another barrier", "at electron barriers under 0.08 eV the Fermi level is inside r²SCAN's own conduction band, whose electrons may hold the barrier up", "in its cell the two crystals have mixed, so the interface isn't abrupt: the barrier there is that of the mixed layer found, and not of the contact's own crystal and face, and the interface energy includes the heat of that reaction, as far as this thin cell and short search let it go", "the search could add or remove atoms at the chemical potentials given, as if from a reservoir, and the interface energy includes what that gained; had the two crystals been their only source, with pure elements left over or the alloy's proportions shifted, the same cells would give −2.33 J/m², or less if those elements reacted in turn", "along (001) this ordered alloy is a stack of pure planes, and the search tried only three of each face's four endings, so which parent compound's layer meets the contact, and a surplus of up to a plane, may come from that limit or from only a slight preference"]}, "run_times": ["structure search with the learned potential PET-MAD (84 atoms): 272 s on 16 vCPUs (Intel Xeon).", "r²SCAN relaxation in our DFT code (84 atoms): 217 s on 16 vCPUs (AMD EPYC).", "r²SCAN single point in our DFT code (84 atoms): 496 s on 16 vCPUs (AMD EPYC)."]}